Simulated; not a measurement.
{"formula": "NiAl", "space_group": "Pm-3m", "property": "the elastic constants, and the bulk, shear and Young's moduli, in a hybrid", "method": {"name": "small strains in a hybrid, starting from the crystal as relaxed in r²SCANh", "program": "dft", "run_in": "r²SCANh", "as_run": ["The DFT code strained the relaxed crystal in r²SCANh. Its stresses are corrected for a coarse k-mesh by runs of r²SCAN. r²SCAN has next to no gap there, so that correction is rough. With unscreened exchange a metal's shear constants may be further off."], "in_general": "The crystal is strained slightly along each independent direction, in the hybrid that relaxed it and its own magnetic order. Each cell's atoms are relaxed on a coarse k-mesh, and r²SCAN's change of stress on a fine one corrects for that, except in a magnetic or correlated insulator, or where a strain nearly closes r²SCAN's gap. The moduli are Hill's means at 0 K. The DFT code relaxes the crystal and each strained cell's atoms, and gives the stresses. Our own scripts combine them and fit the constants."}, "caution": "Some of these results are doubtful; see the notes after them.", "structure": {"cell": {"a": 2.855}, "sites": [["Ni", "1a", 0, 0, 0], ["Al", "1b", 0.5, 0.5, 0.5]], "relaxed_in": "r²SCANh", "starting_structure": "a measured one from the Crystallography Open Database"}, "values": {"bulk_modulus_in_GPa": 181, "shear_modulus_in_GPa": 90, "Young's_modulus_in_GPa": 231}, "notes_on_the_results": {"notes": ["The DFT code strained the relaxed crystal in r²SCANh. Its stresses are corrected for a coarse k-mesh by runs of r²SCAN. r²SCAN has next to no gap there, so that correction is rough. With unscreened exchange a metal's shear constants may be further off.", "Elastic constants in GPa (atoms relaxed under strains of about 2%): C₁₁ = 248, C₁₂ = 147, C₄₄ = 132.", "A polycrystal, by Hill's mean: bulk modulus 181 GPa, shear modulus 89.8 GPa, Young's modulus 231 GPa, Poisson's ratio 0.29.", "With 2,916 k-points on the coarse mesh in place of 2,048, the bulk and shear moduli are 181 and 86.8 GPa, and single strains' stiffnesses move by up to 12%.", "Held at the hybrid's lattice and not its own, and with its atoms relaxed, r²SCAN gives a bulk modulus of 184 GPa and a shear modulus of 87.3 GPa."], "on_the_method": {"caveats": ["With 2,916 k-points on the coarse mesh in place of 2,048, the bulk and shear moduli are 181 and 86.8 GPa, and single strains' stiffnesses move by up to 12%."]}}, "run_times": {"this_calculation": ["r²SCAN relaxation in a fixed cell for the elastic constants (2 atoms, 29×29×29 k-mesh, 1 step): 6 s on 4 vCPUs (AMD EPYC).", "r²SCAN relaxation in a fixed cell for the elastic constants, 2 runs (2 atoms, 29×29×29 k-mesh, 1 step): 14 to 18 s each on 16 vCPUs.", "r²SCANh relaxation in a fixed cell for the elastic constants, 2 runs (2 atoms, 2,048 k-points, 1 step): 1.9 min each on 16 vCPUs (AMD EPYC).", "r²SCAN single point for the elastic constants, 6 runs (2 atoms): from 2 s (2,048 k-points) to 24 s (29×29×29 k-mesh) on 4 vCPUs, summing to 58 s.", "r²SCANh single point for the elastic constants, 2 runs (2 atoms, 2,916 k-points): 2.0 min each on 16 vCPUs (Intel Xeon).", "Together these used 2.3 vCPU-hours."]}}